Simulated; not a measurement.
{"material": "amorphous Si₂₄Ag₂₀S₅₆", "nominal_atomic_percent": {"Ag": 20.0, "S": 56.0, "Si": 24.0}, "how_its_cells_were_made": "The learned potential PET-MAD-S 1.6 cooled 6 melts of about 100 atoms (starting temperature 1700 to 2000 K) at 18 to 22 K/ps, under 1 GPa and with its pressure corrected to DFT's, to 45% of their starting temperature, and then to 300 K in a few ps. VASP, in r²SCAN+rVV10 without spin, then relaxed each glass's atoms and volume at 0 K. The melts were cooled under a load, which was chosen to bring six trial glasses near their measured densities. So fast a quench leaves more disorder than a real glass has, and the composition may really crystallise or unmix.", "cell": "Number 4 of 6. One cell's values scatter about the glass's.", "atoms_in_the_cell": {"Ag": 20, "S": 56, "Si": 24}, "structure": {"method": "A learned potential's quench, last relaxed in r²SCAN+rVV10 by our DFT code.", "cubic_cell_side_angstrom": 12.99, "positions_angstrom": {"Ag": [[0.65, 10.55, 8.92], [8.82, 6.78, 3.15], [12.54, 10.5, 11.68], [1.51, 7.71, 4.18], [12.93, 5.97, 0.8], [10.65, 2.73, 12.63], [5.77, 6.55, 0.76], [12.57, 9.44, 2.86], [1.37, 1.58, 1.88], [5.03, 2.78, 2.88], [12.98, 5.94, 10.72], [0.6, 0.15, 4.28], [2.09, 5.25, 2.78], [12.05, 1.46, 10.38], [11.84, 12.76, 2.04], [3.13, 7.92, 10.52], [7.68, 4.33, 4.92], [3.42, 8.35, 0.4], [8.09, 10.6, 2.33], [9.09, 12.37, 0.08]], "S": [[5.5, 4.03, 8.71], [11.22, 7.32, 2.11], [2.85, 1.51, 3.94], [3.49, 1.37, 7.41], [4.76, 7.53, 8.46], [8.39, 9.17, 10.29], [11.28, 8.06, 11.75], [5.07, 12.11, 5.04], [4.24, 5.52, 5.62], [0.08, 4.41, 4.19], [3.01, 3.46, 1.33], [10.65, 4.36, 6.3], [6.08, 5.1, 2.69], [4.61, 11.23, 8.4], [2.02, 6.2, 12.32], [1.04, 4.91, 7.74], [0.91, 9.38, 0.62], [12.59, 3.44, 1.08], [11.52, 3.87, 10.47], [0.12, 1.83, 6.38], [10.36, 10.59, 1.34], [5.73, 9.99, 2.23], [9.65, 4.39, 2.63], [10.94, 10.48, 7.93], [0.95, 8.08, 9.25], [5.47, 1.21, 10.38], [5.2, 4.46, 12.03], [9.75, 8.66, 5.22], [5.1, 0.3, 1.66], [6.83, 11.29, 12.18], [12.9, 7.82, 5.92], [2.52, 3.12, 10.76], [0.93, 0.03, 9.52], [6.75, 7.89, 4.17], [8.46, 2.48, 10.22], [7.97, 12.1, 8.95], [8.61, 1.75, 0.61], [3.55, 11.13, 12.5], [8.7, 12.07, 5.4], [1.73, 11.79, 6.48], [8.24, 8.01, 0.57], [10.42, 0.87, 7.79], [0.63, 12.83, 0.3], [7.81, 5.95, 6.81], [8.59, 5.72, 11.16], [2.5, 11.15, 2.95], [6.98, 1.71, 6.99], [10.61, 7.19, 8.59], [10.8, 1.56, 3.53], [11.95, 11.13, 4.58], [7.21, 9.55, 7.21], [5.46, 7.98, 11.78], [7.33, 2.04, 3.91], [3.44, 7.41, 2.8], [3.9, 9.07, 5.72], [10.82, 12.22, 11.0]], "Si": [[10.11, 12.13, 9.04], [1.2, 7.1, 7.35], [8.48, 0.21, 7.21], [3.86, 12.78, 3.35], [9.66, 5.42, 7.87], [9.52, 4.27, 9.88], [8.9, 2.31, 2.6], [11.59, 3.47, 2.88], [5.05, 6.48, 3.87], [3.8, 12.37, 6.73], [1.49, 0.64, 7.62], [1.88, 11.24, 0.88], [4.6, 3.17, 10.46], [3.09, 4.36, 12.45], [7.87, 8.0, 5.97], [12.78, 3.96, 6.32], [5.29, 11.34, 0.76], [9.62, 7.46, 10.5], [10.31, 8.57, 0.68], [10.34, 10.72, 5.84], [6.7, 2.3, 9.02], [7.16, 9.16, 12.04], [3.48, 7.22, 6.74], [5.11, 9.39, 7.44]]}}, "density": {"method": "The volume that VASP's r²SCAN+rVV10 gave after the learned potential's quench.", "known_error": "It was about 4% under the measured density in 32 chalcogenide glasses and films.", "g_per_cm3": 3.5}, "thermal_conductivity": {"method": "Calculated by the harmonic theory of Allen and Feldman, in r²SCAN+rVV10 without spin, by our plane-wave PAW DFT code. That relaxed the cell's atoms again at its volume, to 0.003 eV/Å, and found its force constants by perturbation theory, at 420 eV and Γ. They were interpolated to 4×4×4 wavevectors, with the long-ranged forces of the Born charges. A mode's diffusivity sums its couplings to the others by the heat flux, and we gave that sum's delta function a Gaussian's standard deviation of 0.67 meV, which is four spacings of the lower half of the modes. The modes have Bose–Einstein statistics, and the structure is frozen at every temperature. Anharmonicity, the long free paths of sound waves, any electrons' heat and a film's interfaces are left out.", "known_error": "It usually reads low, and it failed its check on changes. For about 35 chalcogenide glasses and films at room temperature, it gave a median of about 0.75 of the measured value, and 0.6 to 1.15 for eight in ten. Most bulk selenides read about 0.7, as did Ge₂Sb₂Te₅, the best-measured film, while one laboratory's films and two Te-rich glasses mostly read high. It followed the changes among bulk Ge–Ga–Se glasses, but among like tellurides it did worse than assuming none. Other temperatures are unchecked, and many such glasses soften or crystallise below 600 K.", "at_300_k_w_per_m_k": 0.265, "along_x_y_and_z_at_300_k_w_per_m_k": [0.286, 0.265, 0.244], "by_temperature_w_per_m_k": {"100 K": 0.195, "150 K": 0.228, "200 K": 0.246, "250 K": 0.257, "300 K": 0.265, "400 K": 0.274, "500 K": 0.278, "600 K": 0.281}}, "dielectric_response": {"method": "Perturbation theory in r²SCAN+rVV10 by our DFT code, on one shifted k-point, with the ions' part from the harmonic modes at Γ. One soft mode can dominate that part in a cell.", "known_error": "These weren't checked against measurements, and defect levels in a quenched cell's gap can inflate them. In 99 chalcogenide cells the electronic constant was a median 6% above that of a method in VASP, and the static one 9%.", "electronic_dielectric_constant": 5.6, "static_dielectric_constant": 9.08, "mean_born_charges_e": {"Ag": 1.02, "S": -1.51, "Si": 2.66}}, "run_times": ["r²SCAN+rVV10 relaxation, perturbation theory with a field and Allen–Feldman sums in our DFT code (100 atoms): 638 s on 16 vCPUs (AMD EPYC)."]}